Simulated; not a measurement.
{"formula": "SrNb4O6", "space_group": "P4/mmm", "property": "electric field gradients and quadrupole couplings", "method": {"name": "r²SCAN", "program": "dft", "known_error": "In our tests on 74 crystals, 83 quadrupole couplings of various elements lay typically 10% from the measured ones, and within 25% four times in five, though small ones can be far off."}, "notes": ["The gradients are for atoms at rest. Vzz is the tensor's principal value of largest size. A coupling is the size of eQVzz/h, for the isotope's tabulated quadrupole moment Q (Stone, IAEA, INDC(NDS)-0833, 2021). A site's number counts its element's sites in the structure's order.", "At Sr, O1, O2, O3, O4 and O5, a coarser mesh of k-points may change the gradient by up to a quarter, or by 0.04 × 10²¹ V/m² where it is small."], "caution": "The crystal's structure or ground state is in some doubt; see the notes after the results.", "values": {"sites": {"Sr": {"Vzz_1e21_V_per_m2": -0.33, "asymmetry": 0.0, "isotope": "87Sr", "quadrupole_coupling_size_MHz": 2.45, "highest_NQR_line_MHz": 0.408}, "Nb1": {"Vzz_1e21_V_per_m2": -12.8, "asymmetry": 0.0, "Vzz_axis": "along c (towards a neighbouring O)", "isotope": "93Nb", "quadrupole_coupling_size_MHz": 99.0, "highest_NQR_line_MHz": 16.5}, "Nb2": {"Vzz_1e21_V_per_m2": -7.75, "asymmetry": 0.0, "Vzz_axis": "along c", "isotope": "93Nb", "quadrupole_coupling_size_MHz": 59.9, "highest_NQR_line_MHz": 9.99}, "Nb3": {"Vzz_1e21_V_per_m2": -10.9, "asymmetry": 0.0, "Vzz_axis": "along c (towards a neighbouring O)", "isotope": "93Nb", "quadrupole_coupling_size_MHz": 84.5, "highest_NQR_line_MHz": 14.1}, "Nb4": {"Vzz_1e21_V_per_m2": -15.5, "asymmetry": 0.01, "Vzz_axis": "at right angles to c", "isotope": "93Nb", "quadrupole_coupling_size_MHz": 120, "highest_NQR_line_MHz": 20.0}, "O1": {"Vzz_1e21_V_per_m2": -1.79, "asymmetry": 0.62, "isotope": "17O", "quadrupole_coupling_size_MHz": 1.11, "highest_NQR_line_MHz": 0.313}, "O2": {"Vzz_1e21_V_per_m2": -2.3, "asymmetry": 0.62, "isotope": "17O", "quadrupole_coupling_size_MHz": 1.42, "highest_NQR_line_MHz": 0.401}, "O3": {"Vzz_1e21_V_per_m2": -1.24, "asymmetry": 0.0, "isotope": "17O", "quadrupole_coupling_size_MHz": 0.767, "highest_NQR_line_MHz": 0.23}, "O4": {"Vzz_1e21_V_per_m2": -0.14, "asymmetry": 0.0, "isotope": "17O", "quadrupole_coupling_size_MHz": 0.087, "highest_NQR_line_MHz": 0.026}, "O5": {"Vzz_1e21_V_per_m2": 0.81, "asymmetry": 0.03, "isotope": "17O", "quadrupole_coupling_size_MHz": 0.504, "highest_NQR_line_MHz": 0.151}}}, "structure": {"cell": {"a": 4.173, "c": 16.227}, "sites": [["Sr", "2g", 0, 0, 0.1247], ["Nb", "1c", 0.5, 0.5, 0], ["Nb", "1d", 0.5, 0.5, 0.5], ["Nb", "2h", 0.5, 0.5, 0.2486], ["Nb", "4i", 0, 0.5, 0.3685], ["O", "2e", 0, 0.5, 0.5], ["O", "2f", 0, 0.5, 0], ["O", "2g", 0, 0, 0.3738], ["O", "2h", 0.5, 0.5, 0.1191], ["O", "4i", 0, 0.5, 0.2379]], "relaxed_in": "r²SCAN", "starting_structure": "a calculated one from the Materials Project"}, "ground_state": {"method": "r²SCAN", "program": "dft", "energy_above_hull_meV_per_atom": 12, "magnetic_order": "none"}, "notes_on_the_results": {"notes": ["By Löwdin's projections, Nb1's d orbitals hold 3.24 electrons, and dxy + dx²−y² − (dxz + dyz)/2 − dz² is +0.13, with z along the axis of Vzz; Nb3's d orbitals hold 3.65 electrons, and dxy + dx²−y² − (dxz + dyz)/2 − dz² is −0.55, with z along the axis of Vzz; Nb4's d orbitals hold 3.88 electrons, and dxy + dx²−y² − (dxz + dyz)/2 − dz² is −0.94, with z along the axis of Vzz. These counts move charge from anions to cations, so they compare only between sites with like neighbours, and to about 0.03 electron. A positive imbalance makes Vzz more positive, but uneven p orbitals, which aren't counted, often outweigh it.", "The remaining notes are on the crystal's structure and ground state.", "Another structure of this formula, in space group P4/mmm too but with its atoms arranged differently, lies 7 meV per atom below the crystal."]}, "run_times": {"this_property": ["r²SCAN single point with electric field gradients, 2 runs (22 atoms): 8 s (288 k-points) and 14 s (676 k-points) on 16 vCPUs (AMD EPYC).", "r²SCAN single point (22 atoms, 288 k-points): 13 s on 16 vCPUs (AMD EPYC).", "Together these used 9.3 vCPU-minutes."]}}